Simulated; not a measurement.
{"formula": "InSbSe", "space_group": "Cm", "property": "point defect", "of": {"defect": "Se vacancy", "site": ["Se", "2a", 0.8943, 0, 0.2162]}, "method": {"name": "DD-RSH-CAM supercell at one k-point, with the atoms held where r²SCAN+rVV10 left them after a search in PBEsol, and corrected for its size", "program": "VASP 6.6.1, with our DFT code for the band gap and the permittivities, and pydefect 0.10.1 for the correction", "known_error": "Seven anion vacancies' levels were 0.2 eV from measured ones on average."}, "notes": ["Charges from +2 to −4 were calculated, in a supercell of 48 atoms whose images lie 10.6 Å apart. There, at one mean-value k-point, away from Γ, VASP relaxed 22 defect structures with PBEsol, and then, with r²SCAN+rVV10, the best at each charge that the defect held. A relaxation stops, often at its first step in the second functional, once it is predicted to gain under 4 meV more in the first or 8 meV in the second, and that gain is counted. One that runs out of steps may have up to 50 meV left. The size correction (after Kumagai and Oba) uses a static permittivity of 8.2 to 11.4 by axis. Of two sites it is on the one that is lowest at a charge of 0, by 0.16 eV in PBEsol. Its other charges were started only there, and on another site its levels may differ.", "The remaining notes are on the crystal's structure and ground state.", "The gap in r²SCAN+rVV10 is typically 20 to 30% too narrow, by our tests."], "caution": "Some of these results are doubtful; see the notes after them.", "values": {"host_band_gap_eV": 1.77, "stable_charges": [2, 0, -1], "further_charges_may_be_stable": true, "transition_levels": [{"charges": "+2/0", "above_valence_band_eV": 0.07, "below_conduction_band_eV": 1.7}, {"charges": "0/-1", "above_valence_band_eV": 1.7, "below_conduction_band_eV": 0.07}]}, "structure": {"cell": {"a": 15.952, "b": 4.063, "c": 6.801, "beta": 114.14}, "sites": [["In", "2a", 0, 0, 0], ["In", "2a", 0.4903, 0, 0.4518], ["Sb", "2a", 0.1882, 0, 0.2714], ["Sb", "2a", 0.6816, 0, 0.5589], ["Se", "2a", 0.4206, 0, 0.7426], ["Se", "2a", 0.8943, 0, 0.2162]], "relaxed_in": "r²SCAN+rVV10", "starting_structure": "a calculated one from the Alexandria database"}, "ground_state": {"method": "r²SCAN+rVV10", "program": "our DFT code", "energy_above_hull_meV_per_atom": 29, "magnetic_order": "none"}, "notes_on_the_results": {"notes": ["VASP then ran DD-RSH-CAM on five of the defect's structures and on the perfect cell, with the atoms held. Those are the states that were stable in r²SCAN or might become so, and the hybrid hasn't tested any other charge. The valence-band top is the perfect cell's highest level, moved by r²SCAN's step from its k-point to the true top, and the gap of 1.8 eV is DD-RSH-CAM's by our DFT code. These values leave out spin–orbit coupling, which narrows the ground state's gap by 0.05 eV. DD-RSH-CAM's share of exact exchange falls from 100% at short range to 13% at long range, which is the inverse of the crystal's electronic permittivity, and is half way between at 0.4 Å.", "As the Fermi level rises through the gap, the defect's charge seems to go from +2 to 0, then −1. (+2/0) lies 0.07 eV above the valence-band top and 1.70 eV below the conduction-band bottom. It takes more than one electron at once, but there the charge +1 lies 0.03 eV higher, so near that a negative U isn't shown. (0/−1) lies 1.70 eV above the valence-band top and 0.07 eV below the conduction-band bottom.", "Counting from the valence-band top, the study from r²SCAN+rVV10's energies, in HSE06's gap of 1.5 eV, has (0/−1) at 1.38 eV. That puts (0/−1) 0.13 eV below HSE06's conduction-band bottom.", "At a charge of 0, its 3 nearest In (at first 2.65 Å away) move about 0.25 Å inwards. At a charge of −1, with one unpaired electron and 68% of the atoms' spin on two In and two Sb, its 3 nearest In (at first 2.65 Å away) move about 0.35 Å inwards. At a charge of +2, its 3 nearest In (at first 2.65 Å away) move about 0.5 Å outwards.", "That near the valence-band top, and at so high a charge, (+2/0) may not lie in the gap at all, given the error of the correction for the cell's size.", "The study in r²SCAN has these doubts, which the hybrid hasn't tested. A separate search, for the crystal's doping limits, found this defect lower, with a formation energy at the valence-band top of 2.59 eV at a charge of −1, though perhaps on another site. So a stable charge or a level may be missing or wrong here.", "The level (0/−1) lies so near the conduction-band bottom that the charge −1 may not be stable."]}, "run_times": {"this_property": ["Our DFT code, r²SCAN DFPT permittivity and Born charges with their ground state (6 atoms, 80 k-points, 675-point k-mesh for the density and further k-points of its own for the field's response): 1.9 min on 16 vCPUs (AMD EPYC).", "Our DFT code, RPA@r²SCAN dielectric matrix at one q-point with its ground state (6 atoms, 4 k-points, 839 empty bands, 150 eV screening cutoff): 17 s on 16 vCPUs (AMD EPYC).", "Our DFT code, DD-RSH-CAM single point (6 atoms, 80 k-points): 2.1 min on 16 vCPUs (AMD EPYC).", "Our DFT code, DD-RSH-CAM's screened stand-in single point with band energies (6 atoms, 80 k-points, bands at 6 k-points): 4.1 min on 16 vCPUs (AMD EPYC).", "Our DFT code, r²SCAN single point, 2 runs (6 atoms): 10 s (48 k-points) and 21 s (192 k-points) on 4 vCPUs (AMD EPYC).", "Our DFT code, r²SCAN single point with band energies, 3 runs (6 atoms, 48 k-points): from 8 s (bands at 17 k-points) to 13 s (bands at 91 k-points) on 4 vCPUs (AMD EPYC), summing to 30 s.", "Our DFT code, HSE06 single point with band energies (6 atoms, 80 k-points, bands at 6 k-points): 2.9 min on 16 vCPUs (AMD EPYC).", "Our DFT code, r²SCAN single point with band energies (6 atoms, 135 k-points, bands at 4 k-points): 12 s on 4 vCPUs (AMD EPYC).", "Our DFT code, r²SCAN DFPT Γ-point phonons, permittivity and Born charges with their ground state (6 atoms, 80 k-points, 280-point k-mesh for the density and further k-points of its own for the field's response): 49 s on 16 vCPUs (AMD EPYC).", "pydefect, finite-size charge corrections, 27 runs: 2 to 4 s each on 4 vCPUs, summing to 59 s.", "Its runs, timed or not, include those on the perfect crystal, and the semilocal search for the defect's structures."]}}